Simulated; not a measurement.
{"formula": "ScTiIn2", "space_group": "P4/mmm", "property": "magnetic ground state among collinear orders", "method": {"name": "r²SCAN", "program": "dft", "known_error": "On metals with no moment on V to Ni or in an f shell in our tests, it told rightly whether a magnet has a net moment or is an antiferromagnet in 4 of 7, gave moments to 7 of 18 that have no magnetic order, and made weak magnets' moments several times too large. Its competing phases and elements may have used any of our builds. Put on one zero, their energies agreed within 0.13 meV per atom in nine of ten, but about one magnetic run in fifty ended in another state."}, "notes": ["The moments are spins alone, and a site's is that within a sphere whose radius is about 0.4 of its atom's shortest bond.", "r²SCAN can give a metal moments that are too large, or that the real one lacks, and can choose the wrong order."], "caution": "Some of these results are doubtful; see the notes after them.", "values": {"magnetic_order": "antiferromagnetic", "kind_of_order_is_decided_in_this_method": true, "net_moment_μB_per_formula_unit": 0.0, "site_moments_μB": {"Sc": [0.32, -0.32], "Ti": [1.46, -1.46]}, "list_of_orders": [{"order": "the ground state's order (spins opposed in none of the Ti–Ti pairs at 4.34 Å and all at 4.43 Å)", "energy_meV_per_magnetic_atom": -87}, {"order": "spins opposed in all of the Ti–Ti pairs at 4.34 Å and none at 4.43 Å", "energy_meV_per_magnetic_atom": -41}, {"order": "spins opposed in all of the Ti–Ti pairs at 4.34 Å and all at 4.43 Å", "energy_meV_per_magnetic_atom": -28}, {"order": "parallel spins", "energy_meV_per_magnetic_atom": 0}]}, "structure": {"cell": {"a": 4.341, "c": 4.423}, "sites": [["Sc", "1a", 0, 0, 0], ["Ti", "1c", 0.5, 0.5, 0], ["In", "2e", 0, 0.5, 0.5]], "relaxed_in": "r²SCAN", "starting_structure": "a calculated one from the Alexandria database"}, "ground_state": {"method": "r²SCAN", "program": "dft", "energy_above_hull_meV_per_atom": 0}, "notes_on_the_results": {"notes": ["By their coarse meshes of k-points, the list's energies can be several meV off.", "Spins are parallel out to 4.34 Å, and opposed in all of the Ti–Ti pairs at 4.42 Å and in none at 6.14 Å. The spins form alternating (001) layers, 4.4 Å apart.", "This is the lowest state found from eight collinear starts. The list's distances and energies, per Ti, are from rougher runs with fewer k-points, on the structure relaxed from parallel spins. With the two compared states relaxed and with the full k-points, this state lies 81 meV per Ti below parallel spins. The list leaves out further states, from +6.0 up."]}}